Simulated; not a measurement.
{"formula": "Ca2Rh3Sb", "space_group": "R-3m", "property": "Bader charges", "method": {"name": "r²SCAN, with Bader's analysis of the density", "program": "our DFT code", "known_error": "In our tests on over 100 crystals, our DFT code's and VASP's mean charges of an element differed by 0.01 e in the median, and by about 0.3 e at most, in perchlorates, where our DFT code's match a calculation with all the electrons."}, "notes": ["A Bader charge is not an oxidation state: in a salt it's usually smaller, and in an alloy it also counts how the atoms share the space.", "Our own script averages the atoms' charges, and gives any maximum of the density on a bond between two like atoms of a non-metal or metalloid to those atoms.", "Electrons between the atoms, as in an electride, count as an atom's unless the density has a maximum there.", "The values leave out spin–orbit coupling."], "values": {"mean_charges_e": {"Ca": 1.34, "Rh": -0.85, "Sb": -0.13}, "mean_basin_volumes_Å3": {"Ca": 13.2, "Rh": 21.9, "Sb": 22.0}}, "structure": {"cell": {"a": 5.626, "c": 12.497}, "sites": [["Ca", "6c", 0, 0, 0.3737], ["Rh", "9d", 0.5, 0, 0.5], ["Sb", "3a", 0, 0, 0]], "relaxed_in": "r²SCAN", "starting_structure": "a calculated one from the Alexandria database"}, "ground_state": {"method": "r²SCAN", "program": "our DFT code", "energy_above_hull_meV_per_atom": 0, "magnetic_order": "none"}, "run_times": {"this_property": ["Our DFT code, r²SCAN single point with Bader charges (6 atoms, 784 k-points): 15 s on 4 vCPUs (AMD EPYC)."]}}